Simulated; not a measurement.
{"formula": "Tl4Sb2S5", "space_group": "Cm", "property": "Mössbauer parameters", "of": {"nucleus": "121Sb"}, "method": {"name": "r²SCAN+rVV10", "program": "dft", "known_error": "In our tests its isomer shifts missed 16 measured ones by 0.5 mm/s on average, and its quadrupole couplings missed 83 measured ones of various elements, three of them Sb's, by 10% in the median."}, "notes": ["The parameters are for atoms at rest. Velocities are for the γ ray of 37.13 keV. The coupling is eQVzz, for the ground level's tabulated quadrupole moment Q of −543 mb (Stone, IAEA, INDC(NDS)-0833, 2021). A site's number counts its element's sites in the structure's order.", "The isomer shift is against InSb, from the density at the nucleus by a straight line that is fitted to the measured shifts of 16 sites. In our tests that line put InSb itself at +0.47 mm/s, and not at zero. How well it ranks similar crystals hasn't been tested.", "Spin–orbit coupling is left out, which can move the gradients at and beside Tl and Sb. In our tests it moved some heavy elements' by next to nothing, and Bi's in Bi₂Se₃ by over half.", "The remaining notes are on the crystal's structure and ground state.", "Without spin–orbit coupling, a narrow gap in r²SCAN+rVV10 of a compound of Sb, Te, Hg or Tl can be too wide as well as too narrow."], "values": {"sites": {"Sb1": {"isomer_shift_mm_per_s": -3.58, "quadrupole_coupling_mm_per_s": 10.9, "Vzz_1e21_V_per_m2": -24.9, "asymmetry": 0.31, "Vzz_axis": "at 56° to its shortest bond (to S)"}, "Sb2": {"isomer_shift_mm_per_s": -2.55, "quadrupole_coupling_mm_per_s": 12.03, "Vzz_1e21_V_per_m2": -27.4, "asymmetry": 0.39, "Vzz_axis": "at 55° to its shortest bond (to S)"}}, "mean_isomer_shift_mm_per_s": -3.06}, "structure": {"cell": {"a": 9.893, "b": 7.46, "c": 8.921, "beta": 109.28}, "sites": [["Tl", "2a", 0, 0, 0], ["Tl", "2a", 0.0071, 0, 0.5658], ["Tl", "2a", 0.2616, 0, 0.387], ["Tl", "2a", 0.5873, 0, 0.6754], ["Sb", "2a", 0.3466, 0, 0.9195], ["Sb", "2a", 0.6254, 0, 0.3034], ["S", "2a", 0.6152, 0, 0.0216], ["S", "4b", 0.3256, 0.2436, 0.732], ["S", "4b", 0.4602, 0.2464, 0.2764]], "relaxed_in": "r²SCAN+rVV10", "starting_structure": "a calculated one from the Alexandria database"}, "ground_state": {"method": "r²SCAN+rVV10", "program": "dft", "energy_above_hull_meV_per_atom": 43, "magnetic_order": "none"}, "notes_on_the_results": {"notes": ["By Löwdin's projections, Sb1's valence shell holds 1.73 s and 2.48 p electrons, of which the p orbital along the axis of Vzz holds 1.00 electrons, and the two across it 0.74 each on average; Sb2's valence shell holds 1.67 s and 2.54 p electrons, of which the p orbital along the axis of Vzz holds 1.04 electrons, and the two across it 0.75 each on average. These counts move charge from anions to cations, so they compare only between sites with like neighbours, and to about 0.03 electron. In our tests such counts followed large changes of a gradient, but not always those of about 10%. In a few test crystals an s electron was worth about −19 mm/s of shift, and a p electron +1."]}, "run_times": {"this_property": ["r²SCAN+rVV10 single point with electric field gradients (11 atoms, 147 k-points): 17 s on 16 vCPUs (Intel Xeon).", "r²SCAN+rVV10 single point (11 atoms, 147 k-points): 20 s on 16 vCPUs (Intel Xeon).", "Together these used 9.9 vCPU-minutes."]}}